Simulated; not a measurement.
{"formula": "Ba3GaAs3", "space_group": "Pnma", "property": "Bader charges", "method": {"name": "r²SCAN+rVV10, with Bader's analysis of the density", "program": "our DFT code", "known_error": "In our tests on over 100 crystals, our DFT code's and VASP's mean charges of an element differed by 0.01 e in the median, and by about 0.3 e at most, in perchlorates, where our DFT code's match a calculation with all the electrons."}, "notes": ["Sites are numbered by element in the order of the structure's list, and are given only where an element's atoms differ by 0.05 e or more.", "A Bader charge is not an oxidation state: in a salt it's usually smaller, and in an alloy it also counts how the atoms share the space.", "Our own script averages the atoms' charges, and gives any maximum of the density on a bond between two like atoms of a non-metal or metalloid to those atoms.", "The remaining notes are on the crystal's structure and ground state.", "A crystal with this formula and space group has been made, but this one began from another, predicted structure, and needn't have the same arrangement of atoms."], "caution": "The crystal's structure or ground state is in some doubt; see the notes after the results.", "structure": {"cell": {"a": 13.884, "b": 4.557, "c": 14.106}, "sites": [["Ba", "4c", 0.0847, 0.25, 0.1073], ["Ba", "4c", 0.2794, 0.25, 0.3001], ["Ba", "4c", 0.3703, 0.25, 0.9963], ["Ga", "4c", 0.0605, 0.25, 0.7053], ["As", "4c", 0.0339, 0.25, 0.3428], ["As", "4c", 0.0828, 0.25, 0.8805], ["As", "4c", 0.2262, 0.25, 0.6274]], "relaxed_in": "r²SCAN+rVV10", "starting_structure": "a guess, made by putting other elements into another crystal's structure, and relaxing or resizing it with learned potentials"}, "values": {"mean_charges_e": {"Ba": 1.3, "Ga": 0.48, "As": -1.46}, "charges_of_unlike_sites_e": {"Ba1": 1.33, "Ba2": 1.28, "Ba3": 1.29, "As1": -1.37, "As2": -1.49, "As3": -1.52}, "mean_basin_volumes_Å3": {"Ba": 29.1, "Ga": 18.8, "As": 39.0}}, "ground_state": {"method": "r²SCAN+rVV10", "program": "our DFT code", "energy_above_hull_meV_per_atom": 42, "magnetic_order": "none"}, "notes_on_the_results": {"notes": ["The remaining notes are on the crystal's structure and ground state.", "The crystal lies 42 meV per atom above another structure of this formula, a measured one (COD 1540503) in space group Pnma too but with its atoms arranged differently.", "At its size, the gap in r²SCAN+rVV10 is typically 20 to 40% too narrow, by our tests, and can be under half the real one."]}, "run_times": {"this_property": ["Our DFT code, r²SCAN+rVV10 single point with Bader charges (28 atoms, 60 k-points): 68 s on 16 vCPUs (Intel Xeon)."]}}